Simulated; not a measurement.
{"formula": "Y2AlGe2", "space_group": "Immm", "property": "electric field gradients and quadrupole couplings", "method": {"name": "r²SCAN", "program": "dft", "known_error": "In our tests on 74 crystals, 83 quadrupole couplings of various elements lay typically 10% from the measured ones, and within 25% four times in five, though small ones can be far off."}, "notes": ["The gradients are for atoms at rest. Vzz is the tensor's principal value of largest size. A coupling is the size of eQVzz/h, for the isotope's tabulated quadrupole moment Q (Stone, IAEA, INDC(NDS)-0833, 2021)."], "caution": "Some of these results are doubtful; see the notes after them.", "values": {"sites": {"Y": {"Vzz_1e21_V_per_m2": -1.82, "asymmetry": 0.78}, "Al": {"Vzz_1e21_V_per_m2": -2.26, "asymmetry": 0.57, "Vzz_axis": "along c", "isotope": "27Al", "quadrupole_coupling_size_MHz": 8.0, "highest_NQR_line_MHz": 2.27}, "Ge": {"Vzz_1e21_V_per_m2": 11.4, "asymmetry": 0.69, "isotope": "73Ge", "quadrupole_coupling_size_MHz": 54.0, "highest_NQR_line_MHz": 8.64}}}, "structure": {"cell": {"a": 4.092, "b": 5.986, "c": 8.717}, "sites": [["Y", "4i", 0, 0, 0.2882], ["Al", "2b", 0, 0.5, 0.5], ["Ge", "4g", 0, 0.2832, 0]], "relaxed_in": "r²SCAN", "starting_structure": "a calculated one from the Alexandria database"}, "ground_state": {"method": "r²SCAN", "program": "dft", "energy_above_hull_meV_per_atom": 5, "magnetic_order": "none"}, "notes_on_the_results": {"notes": ["By Löwdin's projections, Al's p orbital along the axis of Vzz holds 0.94 electrons, and the two across it 0.64 each on average. These counts move charge from anions to cations, so they compare only between sites with like neighbours, and to about 0.03 electron. In our tests such counts followed large changes of a gradient, but not always those of about 10%.", "At Y and Ge, a coarser mesh of k-points may change the gradient by up to a quarter, or by 0.04 × 10²¹ V/m² where it is small."]}, "run_times": {"this_property": ["r²SCAN single point with electric field gradients (5 atoms, 4,000 k-points): 10 s on 16 vCPUs (AMD EPYC).", "r²SCAN single point with electric field gradients (5 atoms, 1,728 k-points): 19 s on 4 vCPUs (AMD EPYC).", "r²SCAN single point (5 atoms, 864 k-points): 16 s on 4 vCPUs (AMD EPYC).", "Together these used 5.0 vCPU-minutes."]}}